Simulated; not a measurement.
{"formula": "Cu2MgSnTe4", "space_group": "I-4", "property": "infrared spectrum", "method": {"name": "r²SCAN+rVV10, from the harmonic vibrations at Γ and the Born charges, with the response to a field in r²SCAN", "program": "dft", "known_error": "In our tests of r²SCAN on 200 measured infrared and Raman lines of 41 crystals, half of the frequencies were within 1.6% and nine in ten within 7%, soft ones worst, but no intensity was compared with a measurement."}, "notes": ["By symmetry, the optical modes are 3A, seen in Raman spectra alone; and 6B + 6E, seen in both Raman and infrared spectra.", "Only a few kinds of bond are examined in naming a mode's motion, so it may also stretch others.", "The lines are at their harmonic, transverse frequencies. Stability away from Γ wasn't calculated. Intensities are areas, averaged over directions and for a mole of the formula as it's written. A relative one has the largest as 100, and is null where symmetry forbids the line. Brackets give the direction of the field that is absorbed. Only the main shares of the kinetic energy are given.", "The remaining notes are on the crystal's structure and ground state.", "The ground state's two gaps alone don't show whether spin–orbit coupling has inverted the bands.", "r²SCAN+rVV10 puts Cu's and Ag's filled d levels too high, so such a compound's gap is typically 0.6 to 1.1 eV too narrow, and can close.", "With spin–orbit coupling a gap in r²SCAN+rVV10 is usually too narrow, unless the bands are inverted, so it needn't be nearer the real one than the gap without."], "caution": "Some of these results are doubtful; see the notes after them.", "values": {"infrared_active_lines": 12, "strongest_line_cm-1": null}, "structure": {"cell": {"a": 6.178, "c": 12.358}, "sites": [["Cu", "2a", 0, 0, 0], ["Cu", "2c", 0, 0.5, 0.25], ["Mg", "2b", 0, 0, 0.5], ["Sn", "2d", 0, 0.5, 0.75], ["Te", "8g", 0.2196, 0.2509, 0.1233]], "relaxed_in": "r²SCAN+rVV10", "starting_structure": "a calculated one from the Open Quantum Materials Database"}, "ground_state": {"method": "r²SCAN+rVV10", "program": "dft", "energy_above_hull_meV_per_atom": 30, "magnetic_order": "none"}, "notes_on_the_results": {"notes": ["In r²SCAN+rVV10 the least direct gap is only 0.28 eV, under our limit of 0.3 eV, below which the response to a field may not be converged. So the spectrum's numbers are only as calculated, and none but the number of lines counts as a value.", "The Born charges, as means over directions and each element's atoms, are 0.85 for Cu, 1.88 for Mg, 2.68 for Sn and −1.57 for Te. A line's dipole needn't follow from the mean Born charges, since their principal values run from 0.72 to 1.22 for Cu and from −2.15 to −0.90 for Te.", "The highest longitudinal wave lies at 268 cm⁻¹.", "Spin–orbit coupling more than halves the gap in r²SCAN+rVV10, so these values, which leave it out, may be far off."]}, "run_times": {"this_property": ["r²SCAN+rVV10 finite-difference Γ-point phonons with their ground state (8 atoms, 144 k-points): 1.8 min on 16 vCPUs (AMD EPYC).", "r²SCAN DFPT permittivity and Born charges with their ground state (8 atoms, 144 k-points, 10×10×10 k-mesh for the density and further k-points of its own for the field's response): 2.4 min on 16 vCPUs (AMD EPYC).", "Together these used 67 vCPU-minutes."]}}